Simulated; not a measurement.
{"fragment": "NH2NH", "formula": "H3N2", "covered_by": "CH2CHCH2*, 2 in the cell, or 2.0 a nm²", "face": "Rh(111)", "about": "Part of a network of reactions for the thermal atomic layer deposition of Rh on itself. The slab was cut from the crystal at rev-vdW-DF2's lattice (a = 3.811 Å), and is 6.6 Å thick, with its lowest 50% of atoms held. In rev-vdW-DF2's tests of this slab with Cl, CO and an adatom, a finer k-mesh than the energies' moved an energy of adsorption by up to 0.01 eV (0.6%), a wider cell (where the site was the same) by 0.04 eV (2.1%), and more held layers by 0.06 eV (3.0%), where the percentages are of those energies' mean size. The clean slab has no moment in rev-vdW-DF2, but r²SCAN+rVV10 has a magnetic state that is 3 meV an atom lower, which isn't used.", "method": "Plane-wave PAW DFT in our DFT code. rev-vdW-DF2 made the structures and vibrations, from starts that learned potentials proposed, and r²SCAN+rVV10, optB88-vdW and RPBE are single points on those structures. optB88-vdW is close kin to rev-vdW-DF2, so their agreement shows little. RPBE has no dispersion, so it binds large fragments too weakly, to the slab and to each other. A star marks what is adsorbed. Energies are electronic, with no zero-point energy unless they say so. PET-MAD ran with D3 dispersion. The slab is Rh64, with its lowest 32 atoms held, in a cell of 1.01 nm² by 22.5 Å, with a dipole correction. Its k-mesh is 2×2 shifted for structures and 3×3 shifted for energies, which are extrapolated from a Gaussian smearing of 0.2 eV. Each energy had a search for lower electronic states. rev-vdW-DF2's also tested for a magnet, and the other methods have spin only where it found one. In a bond or a structure the slab's atoms are marked (s) and the layer's (l), and z is from the slab's highest atom under the layer alone. Atoms count as bonded within 1.22 times the sum of their covalent radii plus 0.1 Å, and hollows of different stacking aren't told apart. Wavenumbers are with the slab held still, so by the reduced mass the stretch of a bond to one of its atoms is too low, by up to about half where that atom is much the lighter. The layer is held still too, so the stretch of a heavy atom's bond to one of its light atoms can be several times too low. The layer's copies are spectators, and whatever the equation names is added to them. Every structure has that same count, which stay whole on the slab but are arranged anew, and its energy is taken against the layer alone, as its own search arranged it, which needn't be the lowest way. What is added can squeeze the spectators into the rest of a small cell, which can cost more than on a wide face at this coverage. Only a metal atom that is added, bare or in a complex, may bond to spectators, and not if one of its ligands is their like. Any other bond to one counts as another species, and so as another step. Whether such a layer would form, or last at a process's temperature, isn't tested here.", "the_layer_alone_in_rev-vdW-DF2": {"copies_by_their_bonds": {"C to 1 Rh (×3)": 2}}, "known_errors": ["Against 9 binding energies of H, O and small molecules on Ru, Rh and Ir, derived from measurements, the mean absolute error was 0.33 eV (29% of the mean size) in rev-vdW-DF2, 0.49 (43%) in r²SCAN+rVV10, 0.33 (29%) in optB88-vdW and 0.29 (25%) in RPBE. In rev-vdW-DF2, all of them were too strong. RPBE's error is mostly that of NH₃ and two alkanes, which it binds too weakly or not at all. In rev-vdW-DF2, 7 differences between them of over 0.2 eV (0.61 on average) were 25% off, and 100% had the right sign. So rev-vdW-DF2 missed our pass mark (0.2 eV and 25%, with differences under 50% off and 85% right in sign). Trends between faces are barely tested. No measured case had a halogen, a precursor or a large ligand, or was on Mo or a compound.", "That check is of clean faces. Among spectators only two values were checked, water's binding among O on Ru and CO's barrier to burning among O on Rh (with 0.44 of a layer, against the measured 0.5), and the mean absolute error was 0.18 eV (20% of the mean size) in rev-vdW-DF2, 0.33 (37%) in r²SCAN+rVV10, 0.18 (21%) in optB88-vdW and 0.27 (30%) in RPBE. These are too few for a pass.", "A lower arrangement may exist. A fragment that is no step's reactant has seldom had such a start.", "Of 161 random states and tops on covered faces, a search twice as long from another seed found one lower by over 0.1 eV for 29 (18%), by 1.12 eV at most, and only a higher one for 25. It found one for 1 of the 2 that had none.", "In 14 random cases with no spin in the narrower cells, VASP's r²SCAN+rVV10 gave the saddles' heights over their two ends within 0.008 eV of this program's on average (1.0% of their mean size), and 0.04 eV at worst."], "search": "The learned potential PET-MAD relaxed 72 starts, and then 32 changes to the lowest. Some were set aside, as it bonded to a spectator (2 starts). Another learned potential relaxed the lowest again. DFT relaxed 4 of the proposed structures.", "reaction": "2 NH3(g) → NH2NH* + 1.5 H2(g)", "its_energy_eV": {"covered": {"rev-vdW-DF2": 0.75, "r²SCAN+rVV10": 0.73, "optB88-vdW": 0.74, "RPBE": 1.81, "range": "1.08 eV, 107% of their mean size (0.02 eV without RPBE)", "signs": "agree"}, "clean": {"rev-vdW-DF2": 0.45, "r²SCAN+rVV10": 0.42, "optB88-vdW": 0.47, "RPBE": 1.5}}, "rise_from_the_clean_face_eV": {"rev-vdW-DF2": 0.3, "r²SCAN+rVV10": 0.31, "optB88-vdW": 0.27, "RPBE": 0.31, "range": "0.04 eV, 13% of their mean size (0.04 eV without RPBE)", "signs": "agree"}, "in_rev-vdW-DF2": {"bonded": "N to 2 Rh; N to 1 Rh", "bonded_on_the_clean_face": "N to 2 Rh; N to 1 Rh", "bonds_to_the_slab_Å": {"N1–Rh(s)": [2.08, 2.08], "N3–Rh(s)": [2.13]}, "own_bonds_Å": {"N1–H2": 1.03, "N1–N3": 1.45, "N3–H4": 1.03, "N3–H5": 1.03}, "bader_charge_e": -0.19, "bader_charges_e": {"N1": -0.64, "H2": 0.35, "N3": -0.65, "H4": 0.38, "H5": 0.38}, "work_function_eV": {"the_layer_alone": 4.41, "with_it": 3.69}, "wavenumbers_cm-1": "187 226 340 375 461 594 644 872 1002 1180 1269 1539 3261 3304 3360", "to_the_nearest_spectators_Å": ["H2–H(l) 2.75", "N1–H(l) 3.17"], "structure_Å": "N1 0.00 0.00 1.47; H2 -0.53 -0.33 2.29; N3 1.20 0.71 1.85; H4 1.85 0.10 2.38; H5 0.99 1.57 2.36; Rh(s) 0.43 -1.29 -0.10; Rh(s) -0.91 1.01 -0.11; Rh(s) 1.86 1.07 -0.14; H(l) -3.12 -1.22 2.16; H(l) -1.91 2.32 2.50"}, "run_times": ["a search for a fragment's layers with the learned potential PET-MAD (136 atoms): 3,012 s on 16 vCPUs (AMD EPYC).", "anneals by molecular dynamics, and relaxations with a learned potential, and not DFT (80 atoms): 85 s on one shared H100.", "relaxations with a learned potential, and not DFT, 2 runs (80 to 85 atoms): 2 to 3 s each on one shared H100.", "rev-vdW-DF2 relaxation of a slab in our DFT code, 9 runs (80 to 85 atoms): 67 to 322 s each on 16 vCPUs (AMD EPYC, Intel Xeon).", "rev-vdW-DF2 single point on a slab in our DFT code, with a search for lower electronic states, 4 runs (80 to 85 atoms): 34 to 1,005 s each on 16 vCPUs (AMD EPYC, Intel Xeon).", "a search for a fragment's poses with the learned potential PET-MAD (69 atoms): 74 s on 16 vCPUs (AMD EPYC).", "a search for a fragment's poses among spectators with the learned potential PET-MAD (85 atoms): 282 s on 16 vCPUs (Intel Xeon).", "r²SCAN+rVV10 single point on a slab in our DFT code, with a search for lower electronic states, 2 runs (80 to 85 atoms): 189 to 276 s each on 16 vCPUs (AMD EPYC).", "optB88-vdW single point on a slab in our DFT code, with a search for lower electronic states, 2 runs (80 to 85 atoms): 52 to 75 s each on 16 vCPUs (AMD EPYC, Intel Xeon).", "RPBE single point on a slab in our DFT code, with a search for lower electronic states, 2 runs (80 to 85 atoms): 37 to 69 s each on 16 vCPUs (AMD EPYC, Intel Xeon).", "rev-vdW-DF2 force constants of an adsorbate by finite differences in our DFT code (85 atoms): 596 s on 16 vCPUs (AMD EPYC)."]}